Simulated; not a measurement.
{"formula": "Fr2KYI6", "space_group": "Fm-3m", "property": "band gap", "method": {"name": "HSE06, without phonons or spin–orbit coupling, but for the values that name the coupling", "program": "our DFT code"}, "notes": ["The change that spin–orbit coupling makes to the gap is from HSE06 made self-consistent with it.", "The remaining notes are on the crystal's structure and ground state.", "Nearly all the compounds of Fr from which the hull is built are copies of like elements' compounds, so a missing competing phase is likelier than usual."], "structure": {"cell": {"a": 12.526}, "sites": [["Fr", "8c", 0.25, 0.25, 0.25], ["K", "4a", 0, 0, 0], ["Y", "4b", 0.5, 0.5, 0.5], ["I", "24e", 0.261, 0, 0]], "relaxed_in": "r²SCAN+rVV10", "starting_structure": "a guess, made by putting other elements into another crystal's structure, with its cell estimated from like compounds, by learned potentials and a fit to DFT's volumes"}, "values": {"band_gap_eV": 4.31, "gap_type": "direct", "valence_top_at": "Γ", "conduction_bottom_at": "Γ", "least_direct_gap_eV": 4.31, "band_gap_with_spin_orbit_eV": 4.08, "least_direct_gap_with_spin_orbit_eV": 4.08}, "ground_state": {"method": "r²SCAN+rVV10", "program": "our DFT code", "energy_above_hull_meV_per_atom": 31, "band_gap_eV": 3.69, "band_gap_with_spin_orbit_eV": 3.47, "magnetic_order": "none"}, "repeats": [{"of": "relaxation and ground state", "report": ["VASP relaxed Fr₂KYI₆ again in r²SCAN+rVV10, from our DFT code's structure but with its own starting spins, with VASP's own PAW files and energies of the elements. Our DFT code's values are in brackets.", "It has space group Fm-3m, with a = 12.541 Å (12.526 Å), and no atom shifted by more than 0.001 Å within the cell.", "Formation energy: −1.689 eV per atom (−1.689).", "Volume: 49.32 Å³ per atom (49.14).", "Gap in HSE06: 4.31 eV (4.31).", "Gap in r²SCAN+rVV10: 3.70 eV (3.69).", "For the gap, VASP ran HSE06 on a coarse k-mesh. Its gap is corrected by the change in our DFT code's from that mesh to the ground state's, which is under 0.01 eV."], "run_times": {"this_calculation": ["The learned potential PET-OMat, finite-difference Hessian to precondition DFT's relaxation, 2 runs (10 atoms): 7 s each on 4 vCPUs (Intel Xeon).", "Our DFT code, HSE06 single point with band energies (10 atoms, 2×2×2 k-mesh, bands at 1 k-point): 9 s on 16 vCPUs (AMD EPYC)."]}}], "notes_on_the_results": {"on_the_method": {"known_error": "In our tests on ten ionic halides to which it gave 4 to 6 eV, HSE06 was 1.1 to 2.6 eV narrower than the measured band gap."}}, "run_times": {"this_property": ["Our DFT code, HSE06 single point with band energies (10 atoms, 16 k-points, bands at 2 k-points): 13 s on 32 vCPUs (Intel Xeon).", "Our DFT code, HSE06 single point (10 atoms, 2×2×2 k-mesh): 9 s on 16 vCPUs (AMD EPYC).", "Our DFT code, HSE06+SOC single point (10 atoms, 2×2×2 k-mesh): 2.5 min on 32 vCPUs (Intel Xeon).", "Together these used 89 vCPU-minutes."]}}